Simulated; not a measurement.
{"formula": "Ni2PdNpO8", "space_group": "Cmmm", "property": "relaxed structure and formation energy", "method": {"name": "r²SCAN+U (U = 2.4 eV on Ni)", "program": "dft", "known_error": "On oxides and halides with a U in our tests, it missed measured formation enthalpies by 0.03 eV per atom and volumes by 1% on average."}, "notes": ["A learned potential took the relaxation's first steps, and DFT finished it. No distortion of lower symmetry was looked for, except any that an order of spins or orbitals brings, so the crystal may be unstable against one.", "The values with spin–orbit coupling rest on a further run, with no atom moved and the spins started along c. All the others leave it out. With Pa to Cm we haven't tested the coupling's effect on the formation energy against measurement, and it can differ much between functionals and between programs.", "The hull is built from a list of measured and predicted phases of these elements, in the same method. Most of those were relaxed by a learned potential and then loosely by DFT, which in a few left the potential's cell as it was.", "The energies of the metals with a U, and of O₂, F₂ and Cl₂, each have a shift that is fitted to measured formation enthalpies.", "The states at the Fermi level are averaged over about 0.1 eV.", "A label such as O1 counts that element's sites, in the structure's order.", "Our list of phases has no other structure of this formula, so none was compared.", "A partly filled 5f shell has several states in r²SCAN, and a calculation can end in one that is up to 0.1 eV per atom above the lowest, with another gap and another ranking of the magnetic orders.", "The moments on neptunium are the spins alone, without the orbital moment, which opposes the spin and is usually as large or larger. The real moments on neptunium, and their order, may be quite different, or they may vanish.", "Neptunium has no stable isotope, so this crystal is radioactive.", "r²SCAN puts the filled 5f levels of neptunium too high and the empty ones too low, which can close a gap, and then makes its magnetic order unreliable.", "r²SCAN+U can choose the wrong magnetic order, or give one to a crystal that really has none."], "caution": "Some of these results are doubtful; see the notes after them.", "values": {"formation_energy_eV_per_atom": -1.511, "energy_above_hull_meV_per_atom": 92, "band_gap_eV": 0.0, "states_at_fermi_level_per_eV_per_atom": 0.39, "unenhanced_sommerfeld_coefficient_mJ_per_K2_per_mol_of_atoms": 0.93, "density_g_per_cm3": 7.35, "volume_Å3_per_atom": 11.09, "magnetic_order": "ferromagnetic", "kind_of_order_is_decided_in_this_method": true, "net_moment_μB_per_formula_unit": 5.0, "formation_energy_with_spin_orbit_eV_per_atom": -1.542, "band_gap_with_spin_orbit_eV": 0.0, "states_at_fermi_level_with_spin_orbit_per_eV_per_atom": 0.46, "dimensions_of_bonding": 3, "is_polar": false, "nearest_neighbours_Å": {"Pd–O": 1.94, "Ni–O": 1.96, "Np–O": 1.99}, "neighbours": {"Ni": "6 O (2 at 1.96, 2 at 2.01 and 2 at 2.02 Å) [NiO₆ octahedron, angles 74 to 102°]", "Pd": "6 O (2 at 1.94 and 4 at 2.00 Å) [PdO₆ octahedron, angles 83 to 97°]", "Np": "6 O (2 at 1.99 and 4 at 2.07 Å) [NpO₆ octahedron, angles 79 to 101°]", "O1": "1 Pd at 1.94 Å and 2 Ni at 1.96 Å", "O2": "1 Np at 1.99 Å and 2 Ni at 2.01 Å", "O3": "1 Pd at 2.00 Å, 1 Ni at 2.02 Å and 1 Np at 2.07 Å"}, "shortest_distances_of_other_pairs_Å": {"Ni–Ni": 2.99, "Pd–Np": 3.1, "Ni–Pd": 3.54, "Ni–Np": 3.59}, "lowest_mixture_of_other_formulas": [{"formula": "NiNpO4", "space_group": "P2_1/c", "share_of_atoms": 0.5, "formation_energy_eV_per_atom": -2.489, "structure_is_from": "Alexandria"}, {"formula": "NiPdO3", "space_group": "R-3", "share_of_atoms": 0.417, "formation_energy_eV_per_atom": -0.86, "structure_is_by_analogy": true}, {"formula": "O2", "share_of_atoms": 0.083}], "energy_above_that_mixture_meV_per_atom": 92}, "structure": {"cell": {"a": 6.42, "b": 6.692, "c": 6.195}, "sites": [["Ni", "4k", 0, 0, 0.241], ["Pd", "2b", 0.5, 0, 0], ["Np", "2c", 0.5, 0, 0.5], ["O", "4g", 0.1977, 0, 0], ["O", "4h", 0.1897, 0, 0.5], ["O", "8n", 0, 0.3024, 0.2431]], "relaxed_in": "r²SCAN+U (U = 2.4 eV on Ni)", "before_relaxation": {"source": "a calculated one from the Alexandria database", "space_group": "Cmmm", "cell": {"a": 6.528, "b": 6.822, "c": 6.27}, "sites": [["Ni", "4k", 0, 0, 0.24], ["Pd", "2b", 0.5, 0, 0], ["Np", "2c", 0.5, 0, 0.5], ["O", "4g", 0.199, 0, 0], ["O", "4h", 0.1996, 0, 0.5], ["O", "8n", 0, 0.3048, 0.2481]]}}, "notes_on_the_results": {"notes": ["Through its 6 O, Ni shares edges with 2 Ni, and corners with 4 Pd and 4 Np. Through its 6 O, Pd shares edges with 2 Np, and corners with 8 Ni. Through its 6 O, Np shares edges with 2 Pd, and corners with 8 Ni.", "The formation energy is relative to Ni's fitted energy, fcc Pd (ferromagnetic in r²SCAN, unlike the real metal; the moments lower that metal by about 10 meV per Pd atom), α-Np and O₂'s fitted energy.", "Occupations of the d shells' natural orbitals, out of 1 for each spin, with U = 2.4 eV on Ni: Ni, majority 1.00, 0.99 × 2, 0.96, 0.91 and minority 0.99, 0.97, 0.96, 0.20, 0.18.", "The electrons with a U may settle in several states, and this is the lowest that a search found in this cell.", "The crystal comes out as a metal with its U, which suits insulators: a U favours moments, and an order of charges or orbitals that would open a gap can be missed."]}, "run_times": {"relaxation_and_ground_state": ["The learned potential PET-OMat, first guess at the structure, which DFT may not use (12 atoms): 11 s on 4 vCPUs (AMD EPYC).", "r²SCAN+U single point, 13 runs (12 atoms): from 11 s (36 k-points, spin-polarised, light settings) to 49 s (150 k-points, spin-polarised, light settings) on 4 vCPUs (AMD EPYC), summing to 6.2 min.", "r²SCAN+U single point, 37 runs (spin-polarised): from 17 s (24 atoms, 96 k-points, light settings) to 3.0 min (48 atoms, 48 k-points, light settings) on 16 vCPUs, summing to 40 min.", "r²SCAN+U search for the lowest filling of the orbitals, 2 runs (12 atoms, spin-polarised, light settings): 10 s (32 k-points) and 1.7 min (3×3×3 k-mesh) on 4 vCPUs (AMD EPYC).", "r²SCAN+U relaxation, 2 runs (spin-polarised): 1.9 min (12 atoms, 300 k-points, 9 steps) and 4.8 min (24 atoms, 72 k-points, 12 steps) on 16 vCPUs (AMD EPYC).", "r²SCAN+U single point with band energies, 2 runs (12 atoms, 640 k-points, spin-polarised): 35 s (bands at 272 k-points) and 35 s (bands at 5 k-points) on 16 vCPUs (AMD EPYC).", "r²SCAN+U single point with density of states (12 atoms, 245 k-points, 1,960-point k-mesh for the density of states, spin-polarised): 46 s on 16 vCPUs (AMD EPYC).", "r²SCAN+U+SOC single point with density of states (12 atoms, 245 k-points, 1,960-point k-mesh for the density of states): 3.2 min on 16 vCPUs (AMD EPYC).", "Together these used 14 vCPU-hours."]}}